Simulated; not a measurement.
{"formula": "Li6Yb(BO3)3", "space_group": "P2_1/c", "property": "relaxed structure and formation energy", "method": {"name": "r²SCAN", "program": "dft", "known_error": "On oxides and halides in our tests, it missed measured formation enthalpies by 0.07 eV per atom and volumes by 1% on average. Its competing phases and elements may have used any of our builds. Put on one zero, their energies agreed within 0.13 meV per atom in nine of ten, but about one magnetic run in fifty ended in another state."}, "notes": ["The values with spin–orbit coupling rest on a further run, with no atom moved and the spins started along c. All the others leave it out.", "The hull is built from a list of measured and predicted phases of these elements, in the same method. Most of those were relaxed by a learned potential and then loosely by DFT, which in a few left the potential's cell as it was.", "A label such as Li1 counts that element's sites, in the structure's order.", "The formation energy is relative to bcc Li, fcc Yb, α-rhombohedral B and O₂ molecules.", "Our list of phases has no other structure of this formula, so none was compared.", "r²SCAN binds trivalent Yb too weakly, by about 0.6 eV for each Yb atom beyond its usual error, and divalent YbCl₂ by 0.4, in our tests against measurement. It also puts Yb's filled 4f levels too high, which narrows the gap of a compound of divalent Yb or closes it.", "Beside the open 4f shell of trivalent Ce, Eu or Yb, the gap in r²SCAN usually opens at the 4f levels, and was 4 to 8 times too narrow in our tests on five oxides.", "With spin–orbit coupling a gap in r²SCAN is usually too narrow, so it needn't be nearer the real one than the gap without.", "r²SCAN can choose the wrong magnetic order, or give one to a crystal that really has none."], "caution": "Some of these results are doubtful; see the notes after them.", "values": {"formation_energy_eV_per_atom": -2.61, "energy_above_hull_meV_per_atom": 3, "cohesive_energy_eV_per_atom": 5.54, "band_gap_eV": 1.0, "gap_is_direct": false, "least_direct_gap_eV": 1.04, "density_g_per_cm3": 3.53, "volume_Å3_per_atom": 9.69, "magnetic_order": "ferromagnetic", "kind_of_order_is_decided_in_this_method": false, "net_moment_μB_per_formula_unit": 1.0, "formation_energy_with_spin_orbit_eV_per_atom": -2.615, "band_gap_with_spin_orbit_eV": 0.85, "dimensions_of_bonding": 3, "is_polar": false, "nearest_neighbours_Å": {"B–O": 1.35, "Li–O": 1.83, "Yb–O": 2.27}, "neighbours": {"Li1": "4 O at 1.89 to 2.10 Å [LiO₄, with angles of 70 to 124°]", "Li2 and Li4": "5 O at 1.93 to 2.25 Å [distorted LiO₅ trigonal bipyramid]", "Li3": "6 O (5 at 1.91 to 2.36 and 1 at 2.72 Å) and 3 Li (1 at 2.63, 1 at 2.65 and 1 at 2.69 Å) [2 more O at 3.25 to 3.30 Å]", "Li5": "5 O (4 at 1.88 to 2.20 and 1 at 2.56 Å) [distorted LiO₅ square pyramid]", "Li6": "4 O at 1.83 to 1.93 Å [LiO₄, with angles of 95 to 138°]", "Yb": "8 O at 2.27 to 2.49 Å", "B1, B2 and B3": "3 O at 1.35 to 1.39 Å", "O1": "1 B at 1.36 Å and 4 Li (3 at 1.89 to 2.06 and 1 at 2.36 Å)", "O2, O4 and O5": "1 B at 1.38 to 1.39 Å, 3 Li at 1.83 to 2.11 Å and 1 Yb at 2.33 to 2.41 Å", "O3 and O8": "1 B at 1.35 to 1.37 Å and 4 Li at 1.87 to 2.25 Å", "O6": "1 B at 1.38 Å, 2 Li at 2.03 and 2.72 Å and 2 Yb at 2.27 and 2.32 Å", "O7": "1 B at 1.38 Å, 4 Li (2 at 1.90 to 1.93, 1 at 2.26 and 1 at 2.56 Å) and 1 Yb at 2.36 Å", "O9": "1 B at 1.39 Å, 2 Li at 2.07 and 2.20 Å and 2 Yb at 2.30 and 2.49 Å"}, "shortest_distances_of_other_pairs_Å": {"Li–Li": 2.28, "Li–B": 2.36, "Yb–B": 2.77, "Li–Yb": 3.16, "Yb–Yb": 3.81}, "lowest_mixture_of_other_formulas": [{"formula": "Li3BO3", "space_group": "P2_1/c", "share_of_atoms": 0.737, "formation_energy_eV_per_atom": -2.42, "structure_is_from": "the Materials Project"}, {"formula": "YbBO3", "space_group": "C2/c", "share_of_atoms": 0.263, "formation_energy_eV_per_atom": -3.151, "structure_is_by_analogy": true}], "energy_above_that_mixture_meV_per_atom": 3}, "measured": ["Measured at an unlisted temperature: a = 7.115 Å, b = 16.324 Å, c = 6.578 Å and β = 105.06° (Kristallografiya 22, 389, 1977; COD 1510934). The relaxed volume is 0.2% smaller. In the measured cell, the relaxed fractional coordinates put every atom within 0.27 Å of its measured place.", "Measured: volume 9.71 Å³/atom (diffraction)."], "structure": {"cell": {"a": 7.131, "b": 16.257, "c": 6.583, "beta": 105.17}, "sites": [["Li", "4e", 0.046, 0.0301, 0.1704], ["Li", "4e", 0.0625, 0.7052, 0.0446], ["Li", "4e", 0.1934, 0.535, 0.0545], ["Li", "4e", 0.2161, 0.2055, 0.8671], ["Li", "4e", 0.3641, 0.0533, 0.9169], ["Li", "4e", 0.4298, 0.0033, 0.323], ["Yb", "4e", 0.4203, 0.6909, 0.8467], ["B", "4e", 0.0609, 0.6157, 0.6887], ["B", "4e", 0.2155, 0.1214, 0.5001], ["B", "4e", 0.414, 0.6356, 0.3375], ["O", "4e", 0.0368, 0.0886, 0.4152], ["O", "4e", 0.0803, 0.6989, 0.7305], ["O", "4e", 0.1078, 0.0797, 0.9246], ["O", "4e", 0.2241, 0.5683, 0.7686], ["O", "4e", 0.2422, 0.2033, 0.5598], ["O", "4e", 0.3519, 0.686, 0.1641], ["O", "4e", 0.383, 0.0748, 0.5378], ["O", "4e", 0.4085, 0.5526, 0.3235], ["O", "4e", 0.4924, 0.6742, 0.5286]], "relaxed_in": "r²SCAN", "before_relaxation": {"source": "a measured one from the Crystallography Open Database", "space_group": "P2_1/c", "cell": {"a": 7.115, "b": 16.324, "c": 6.578, "beta": 105.06}, "sites": [["Li", "4e", 0.0402, 0.0315, 0.1652], ["Li", "4e", 0.0949, 0.7028, 0.0319], ["Li", "4e", 0.1913, 0.5299, 0.0499], ["Li", "4e", 0.2158, 0.2059, 0.8629], ["Li", "4e", 0.3598, 0.0569, 0.8872], ["Li", "4e", 0.4231, 0.0062, 0.3175], ["Yb", "4e", 0.4199, 0.6902, 0.8462], ["B", "4e", 0.0635, 0.6141, 0.6889], ["B", "4e", 0.2145, 0.1194, 0.4978], ["B", "4e", 0.4149, 0.6349, 0.3403], ["O", "4e", 0.0363, 0.0894, 0.4131], ["O", "4e", 0.0795, 0.6977, 0.7288], ["O", "4e", 0.1063, 0.0787, 0.9239], ["O", "4e", 0.2235, 0.5689, 0.7701], ["O", "4e", 0.2388, 0.2022, 0.562], ["O", "4e", 0.3539, 0.6856, 0.1597], ["O", "4e", 0.3801, 0.0749, 0.5449], ["O", "4e", 0.4092, 0.5502, 0.3223], ["O", "4e", 0.4887, 0.6745, 0.5322]]}}, "notes_on_the_results": {"notes": ["DFT reaches this structure both by itself and after a learned potential has taken the relaxation's first steps. No distortion of lower symmetry was looked for, except any that an order of spins or orbitals brings, so the crystal may be unstable against one.", "The lowest orders that were compared lie within 1 meV per magnetic atom of each other, so in this method the crystal would order only below about 10 K, if at all, unless other pairs of spins couple more strongly.", "Through its 4 to 6 O, each Li shares edges with 2 to 6 Li, 0 to 2 Yb and 0 to 2 B, and corners with 3 to 7 Li (Li–O–Li 88 to 172°), 1 to 2 Yb and 2 to 4 B. Through its 8 O, Yb shares edges with 7 Li, 2 Yb and 3 B, and corners with 7 Li and 2 B. Through its 3 O, B1 shares edges with 2 Li and 1 Yb, and corners with 6 Li. Through its 3 O, B2 shares edges with 2 Li and 1 Yb, and corners with 7 Li. Through its 3 O, B3 shares edges with 2 Li and 1 Yb, and corners with 4 Li and 2 Yb.", "The relaxed crystal is itself among the listed phases, one from the Materials Project, and the Materials Project or the COD lists a sample in its space group.", "The magnetic order is undecided, since the lowest states are too close to rank with confidence.", "The band gap is indirect, from Γ to the zone-boundary point k = (0.5, 0, 0). Both edges of the gap belong to the minority spin. The least direct gap within one spin lies at Γ. Here k is in the reciprocal axes of the conventional cell.", "Its band edges weren't searched for again with spin–orbit coupling, so its gap with that may be too wide."]}, "run_times": {"relaxation_and_ground_state": ["The learned potential PET-MAD, first guess at the structure, which DFT may not use (76 atoms): 27 s on 4 vCPUs (Intel Xeon).", "r²SCAN single point, 22 runs: from 9 s (76 atoms, 8 k-points, light settings) to 1.9 min (76 atoms, 60 k-points, spin-polarised) on 16 vCPUs, summing to 12 min.", "r²SCAN relaxation, 2 runs (76 atoms, spin-polarised, 6 steps): 1.8 min (16 k-points) and 2.1 min (30 k-points) on 16 vCPUs.", "r²SCAN single point with band energies, 3 runs (76 atoms, spin-polarised): from 36 s (8 k-points, bands at 17 k-points) to 1.8 min (60 k-points, bands at 48 k-points) on 16 vCPUs (Intel Xeon), summing to 3.6 min.", "r²SCAN+SOC single point with band energies (76 atoms, 8 k-points, bands at 17 k-points): 1.9 min on 16 vCPUs (Intel Xeon).", "Together these used 5.8 vCPU-hours."]}}